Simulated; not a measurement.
{"material": "amorphous SiO₂/largely crystalline HfO₂ with an oxide layer of 50% Be and 50% Ra", "family": "dipole layers between amorphous silica and largely crystalline hafnia", "design": {"dopant": "Ra", "codopant": "Be", "share": 50}, "added_cations_1e14_per_cm2": {"Be": 3.63, "Ra": 3.63}, "method": "Learned potentials made this structure. NEP89 quenched the two films, and PET-MAD relaxed them, and then, with every mass set to 25 u, melted the middle of the stack at 5000 K, held it at 3200 K for 4.5 ps, cooled it to 1400 K in 9 ps and then to 100 K, and relaxed it. r²SCAN at 500 eV (PAW, Γ point, dipole correction) then relaxed it for up to 12 steps, towards 0.12 eV/Å. Atoms tagged 0 stayed where the potentials put them, and those tagged 2 moved as one body. The undoped stacks' and crystalline oxides' values were calculated beforehand in the DFT code, with the same PAW files. A threshold shift is the vacuum step of a blank, which is the same stack with a layer of HfO₂, less this stack's.", "check_against_measurements": "This method missed its check: for six elements, differences between mean shifts were 0.32 V off, where 0.25 was allowed and predicting no change gives 0.44. That supports a large change's direction, and not its size. The other quantities are unchecked. No measured shift was compared for Be. No measured shift was compared for Ra.", "limits": "There is no silicon channel, gate metal or fixed charge, and the layer was put at the interface by hand. The potentials have no explicit long-range electrostatics. PET-MAD's energies favour large dipoles more than r²SCAN's do, so it probably exaggerates differences between layers. The slab's free faces can set its gap. The melt's height is fixed by an assumed volume for each oxide, which the added thickness mostly repeats.", "note": "This is one small glass. Its step scatters from glass to glass by 0.6 to 1.2 V, depending on the layer, so only the mean of many is a prediction. A state's shares are as the DFT code divides it among the atoms, and another division would give other shares.", "zero_of_the_shifts": "The blank only adds HfO₂ to HfO₂, which should shift nothing, yet its vacuum step lies 0.26 ± 0.05 V from that of the stack with no layer, for an unknown cause. So the zero of these shifts is unsure by about that much, and those from the blank were mostly more negative than the measured ones.", "threshold_shift_of_all_cells_V": {"mean": -0.628, "standard_error": 0.077, "cells": 128, "mean_from_the_stack_with_no_layer": -0.363}, "r2SCAN": {"vacuum_step_hafnia_less_silica_eV": 0.783, "slab_gap_eV": 3.333, "highest_filled_state_shares": {"Si": 0.0, "O": 0.93, "Hf": 0.04, "Be": 0.0, "Ra": 0.03}, "lowest_empty_state_shares": {"Si": 0.33, "O": 0.63, "Hf": 0.0, "Be": 0.01, "Ra": 0.03}, "threshold_shift_V": -1.404, "largest_force_left_eV_per_angstrom": 0.117, "dopants": {"Be": {"effective_coordination_number": 3.06, "oxygen_bond_angstrom": 1.559, "share_of_its_oxygens_on_Si": 0.5, "share_of_its_oxygens_on_Hf": 0.5}, "Ra": {"effective_coordination_number": 5.8, "oxygen_bond_angstrom": 2.835, "share_of_its_oxygens_on_Si": 0.3, "share_of_its_oxygens_on_Hf": 0.7}}, "Si_O_Si_bridges": 44, "oxygens_on_one_Si": 8, "O_O_bonds": 0}, "structure_from_the_learned_potentials": {"cell_angstrom": [10.5, 10.5, 29.0], "elements": "Si O O Si Si O O O O Si O O O Si O Si O Si O O O O Si O Si Si Si Si O O Si O O O Si Si Si Si O O O O Si O O O Si O O O O O O O O Si O O O O O O O O O Si O Si O Si O Si O O O Hf O O Hf O Hf Hf Hf O O Hf Hf O Hf O O O Hf O Hf O O O O O Hf Hf O O Hf O Hf O O O O O O Hf Hf O O Hf O O O O O Hf O Hf O O O Hf O Hf O O O Hf Hf O O Hf O O O O Be Be O O Ra Ra Ra O O O O Ra Be Be O O", "tags": "0111101011101010110111000111001100110100100001010011111111011110001000012122112121212112222112111121222122111121111221221211222222122112121121211111111111111111", "positions_angstrom": [[6.169, 8.598, 8.53], [0.864, 9.937, 11.113], [9.929, 3.022, 10.013], [9.775, 9.874, 10.901], [7.289, 4.077, 11.945], [3.147, 6.063, 6.771], [3.464, 5.216, 10.682], [7.966, 6.501, 6.027], [5.246, 8.203, 9.802], [7.502, 9.973, 12.833], [7.421, 3.513, 13.452], [3.481, 0.656, 8.19], [10.329, 1.639, 15.384], [1.668, 5.991, 7.461], [6.691, 9.02, 11.835], [1.436, 3.488, 6.162], [3.252, 9.421, 12.267], [1.983, 10.402, 12.145], [7.749, 8.847, 8.721], [0.639, 3.56, 12.478], [5.046, 1.158, 10.28], [2.192, 7.192, 11.628], [9.06, 3.06, 6.507], [9.16, 4.525, 7.152], [2.323, 1.757, 8.378], [10.231, 4.105, 11.204], [4.268, 4.629, 11.973], [2.064, 6.081, 10.456], [2.502, 4.258, 5.149], [5.231, 5.897, 5.371], [8.496, 7.622, 9.509], [8.773, 4.725, 11.636], [0.892, 1.212, 8.9], [1.892, 6.64, 8.941], [6.033, 7.739, 11.127], [1.274, 1.185, 14.833], [6.396, 6.218, 6.515], [3.335, 7.83, 12.616], [6.425, 4.864, 7.452], [9.197, 1.808, 7.541], [7.016, 2.929, 10.862], [5.918, 7.503, 7.37], [6.14, 3.351, 6.875], [2.119, 2.193, 6.826], [5.834, 2.175, 7.944], [3.016, 2.748, 9.495], [3.899, 4.96, 5.798], [4.847, 7.278, 12.166], [10.445, 3.09, 5.567], [4.702, 3.563, 6.126], [0.936, 4.963, 14.751], [2.591, 1.269, 11.577], [0.681, 5.274, 10.64], [1.278, 0.178, 13.559], [5.878, 5.02, 12.062], [3.693, 2.06, 10.791], [4.434, 3.005, 11.827], [9.186, 0.482, 9.859], [7.493, 2.953, 5.992], [3.179, 4.671, 13.227], [7.326, 6.911, 10.476], [9.571, 8.33, 10.461], [9.129, 8.653, 20.167], [9.209, 6.753, 8.358], [0.376, 6.528, 6.54], [5.028, 0.92, 8.609], [9.024, 10.135, 12.312], [9.854, 1.72, 9.023], [5.696, 10.062, 8.109], [9.309, 6.097, 6.91], [1.32, 4.409, 7.521], [1.667, 4.022, 13.712], [7.373, 10.12, 22.034], [7.475, 9.432, 14.323], [2.119, 2.385, 23.799], [5.623, 3.756, 22.324], [3.746, 8.759, 18.178], [2.091, 6.198, 20.061], [3.875, 6.34, 23.427], [2.09, 1.02, 19.972], [2.123, 3.755, 22.326], [5.422, 9.988, 18.462], [9.122, 9.006, 22.327], [5.703, 1.011, 19.786], [5.625, 5.195, 23.85], [7.398, 2.218, 19.686], [0.347, 7.286, 19.65], [7.371, 7.594, 21.842], [0.375, 6.342, 23.427], [0.37, 7.594, 21.842], [9.122, 7.636, 23.8], [5.575, 6.224, 20.017], [2.117, 10.105, 18.568], [5.624, 10.445, 23.849], [2.112, 4.817, 18.556], [2.145, 8.774, 20.173], [6.764, 6.512, 17.839], [3.808, 0.809, 18.128], [2.12, 7.635, 23.802], [5.64, 9.986, 16.431], [2.122, 9.006, 22.328], [7.374, 6.341, 23.426], [3.867, 7.594, 21.843], [0.432, 8.82, 18.298], [0.373, 1.092, 23.424], [0.373, 10.119, 22.036], [0.386, 2.257, 19.694], [0.783, 6.222, 17.882], [0.323, 0.833, 18.138], [7.564, 3.965, 18.52], [0.369, 2.343, 21.84], [3.791, 3.501, 18.181], [2.13, 2.539, 14.396], [7.508, 10.499, 16.095], [7.258, 7.408, 19.591], [9.123, 10.444, 23.85], [3.866, 2.343, 21.841], [5.588, 4.872, 18.38], [0.374, 4.87, 22.037], [2.123, 10.444, 23.85], [2.137, 3.523, 20.202], [5.62, 2.386, 23.795], [5.687, 4.507, 16.385], [3.835, 7.342, 19.728], [2.126, 5.193, 23.851], [3.873, 1.092, 23.425], [9.12, 2.386, 23.796], [3.873, 4.87, 22.036], [5.62, 7.636, 23.798], [9.123, 3.757, 22.324], [9.208, 3.551, 20.236], [7.374, 1.093, 23.423], [3.872, 10.119, 22.036], [9.112, 1.043, 20.015], [5.546, 8.739, 20.116], [5.622, 9.007, 22.326], [3.891, 2.173, 19.726], [7.368, 2.346, 21.839], [5.592, 3.486, 20.113], [9.179, 10.041, 18.675], [9.124, 5.195, 23.85], [3.796, 6.046, 18.066], [7.374, 4.872, 22.034], [9.003, 6.18, 19.561], [7.209, 2.066, 13.742], [6.351, 1.674, 11.259], [7.377, 9.076, 18.265], [0.563, 3.526, 18.142], [4.576, 2.342, 15.822], [9.023, 3.851, 16.154], [5.457, 7.002, 15.573], [7.637, 1.117, 17.887], [1.711, 0.223, 16.092], [6.777, 0.972, 12.629], [7.227, 1.697, 15.184], [0.962, 7.602, 15.668], [0.063, 0.55, 16.586], [8.658, 4.705, 19.389], [9.409, 9.937, 16.536], [3.153, 7.563, 14.166]]}, "structure_after_r2SCAN": {"cell_angstrom": [10.5, 10.5, 29.0], "elements": "Si O O Si Si O O O O Si O O O Si O Si O Si O O O O Si O Si Si Si Si O O Si O O O Si Si Si Si O O O O Si O O O Si O O O O O O O O Si O O O O O O O O O Si O Si O Si O Si O O O Hf O O Hf O Hf Hf Hf O O Hf Hf O Hf O O O Hf O Hf O O O O O Hf Hf O O Hf O Hf O O O O O O Hf Hf O O Hf O O O O O Hf O Hf O O O Hf O Hf O O O Hf Hf O O Hf O O O O Be Be O O Ra Ra Ra O O O O Ra Be Be O O", "tags": "0111101011101010110111000111001100110100100001010011111111011110001000012122112121212112222112111121222122111121111221221211222222122112121121211111111111111111", "positions_angstrom": [[6.169, 8.598, 8.53], [0.871, 9.956, 11.095], [9.934, 3.043, 9.966], [9.786, 9.876, 10.903], [7.29, 4.111, 11.862], [3.147, 6.063, 6.771], [3.481, 5.245, 10.622], [7.966, 6.501, 6.027], [5.244, 8.194, 9.79], [7.49, 10.008, 12.826], [7.441, 3.544, 13.354], [3.481, 0.656, 8.19], [10.341, 1.701, 15.393], [1.668, 5.991, 7.461], [6.683, 9.084, 11.785], [1.436, 3.488, 6.162], [3.246, 9.473, 12.248], [1.981, 10.456, 12.128], [7.749, 8.847, 8.721], [0.637, 3.54, 12.418], [5.055, 1.175, 10.261], [2.212, 7.238, 11.59], [9.06, 3.06, 6.507], [9.16, 4.525, 7.152], [2.323, 1.757, 8.378], [10.236, 4.122, 11.174], [4.269, 4.669, 11.935], [2.077, 6.102, 10.462], [2.502, 4.258, 5.149], [5.231, 5.897, 5.371], [8.496, 7.626, 9.521], [8.776, 4.768, 11.544], [0.892, 1.212, 8.9], [1.892, 6.64, 8.941], [6.016, 7.771, 11.147], [1.27, 1.272, 14.803], [6.396, 6.218, 6.515], [3.312, 7.882, 12.628], [6.425, 4.864, 7.452], [9.197, 1.808, 7.541], [7.017, 2.966, 10.765], [5.918, 7.503, 7.37], [6.14, 3.351, 6.875], [2.119, 2.193, 6.826], [5.834, 2.175, 7.944], [3.041, 2.779, 9.441], [3.899, 4.96, 5.798], [4.834, 7.331, 12.188], [10.445, 3.09, 5.567], [4.702, 3.563, 6.126], [0.883, 5.025, 14.644], [2.591, 1.3, 11.499], [0.695, 5.293, 10.624], [1.252, 0.282, 13.508], [5.88, 5.058, 11.959], [3.707, 2.099, 10.755], [4.459, 3.045, 11.769], [9.192, 0.484, 9.854], [7.493, 2.953, 5.992], [3.144, 4.703, 13.137], [7.325, 6.946, 10.49], [9.599, 8.338, 10.428], [9.23, 8.712, 20.18], [9.209, 6.753, 8.358], [0.376, 6.528, 6.54], [5.028, 0.92, 8.609], [9.028, 10.108, 12.306], [9.854, 1.72, 9.023], [5.696, 10.062, 8.109], [9.309, 6.097, 6.91], [1.32, 4.409, 7.521], [1.648, 4.059, 13.666], [7.467, 10.156, 22.052], [7.446, 9.49, 14.317], [2.213, 2.421, 23.817], [5.717, 3.792, 22.342], [3.859, 8.802, 18.195], [2.186, 6.237, 20.1], [3.969, 6.376, 23.445], [2.171, 1.059, 19.996], [2.216, 3.791, 22.344], [5.514, 10.052, 18.506], [9.216, 9.042, 22.344], [5.816, 1.08, 19.786], [5.719, 5.23, 23.868], [7.504, 2.292, 19.698], [0.444, 7.339, 19.663], [7.465, 7.63, 21.86], [0.469, 6.377, 23.445], [0.464, 7.629, 21.86], [9.216, 7.672, 23.818], [5.675, 6.274, 20.035], [2.206, 10.144, 18.613], [5.718, 10.481, 23.867], [2.193, 4.873, 18.59], [2.242, 8.812, 20.183], [6.843, 6.623, 17.862], [3.886, 0.853, 18.174], [2.214, 7.671, 23.82], [5.73, 10.089, 16.473], [2.216, 9.041, 22.346], [7.468, 6.377, 23.444], [3.961, 7.629, 21.861], [0.522, 8.879, 18.312], [0.467, 1.128, 23.442], [0.466, 10.155, 22.054], [0.478, 2.313, 19.702], [0.876, 6.293, 17.924], [0.421, 0.886, 18.137], [7.671, 4.052, 18.553], [0.463, 2.379, 21.858], [3.873, 3.557, 18.205], [2.147, 2.608, 14.36], [7.594, 10.592, 16.107], [7.353, 7.469, 19.604], [9.216, 10.48, 23.868], [3.96, 2.379, 21.859], [5.702, 4.92, 18.359], [0.468, 4.906, 22.055], [2.217, 10.48, 23.868], [2.23, 3.562, 20.22], [5.714, 2.422, 23.813], [5.795, 4.543, 16.405], [3.936, 7.375, 19.756], [2.219, 5.229, 23.869], [3.967, 1.128, 23.443], [9.214, 2.422, 23.814], [3.967, 4.905, 22.054], [5.714, 7.672, 23.816], [9.217, 3.793, 22.342], [9.307, 3.602, 20.255], [7.467, 1.128, 23.441], [3.966, 10.155, 22.054], [9.199, 1.091, 20.029], [5.635, 8.795, 20.14], [5.716, 9.043, 22.344], [3.978, 2.238, 19.745], [7.462, 2.381, 21.857], [5.683, 3.535, 20.119], [9.276, 10.101, 18.689], [9.218, 5.231, 23.868], [3.886, 6.105, 18.084], [7.468, 4.908, 22.052], [9.097, 6.238, 19.596], [7.229, 2.117, 13.704], [6.384, 1.714, 11.225], [7.466, 9.172, 18.302], [0.642, 3.59, 18.17], [4.543, 2.318, 15.919], [8.904, 3.893, 16.107], [5.238, 7.244, 15.824], [7.765, 1.22, 17.87], [1.775, 0.326, 16.034], [6.818, 1.023, 12.574], [7.256, 1.746, 15.134], [0.826, 7.694, 15.719], [0.152, 0.61, 16.594], [8.787, 4.762, 19.401], [9.495, 9.986, 16.524], [3.054, 7.64, 14.156]]}, "run_times": ["melt and quench of 2 cells with the learned potential PET-MAD, 64 runs (160 atoms): 2,158 to 6,108 s each on 4 vCPUs (AMD EPYC, Intel Xeon).", "r²SCAN relaxation, 128 runs (160 atoms): 242 to 1,417 s each on 16 vCPUs (AMD EPYC, Intel Xeon).", "HSE06 single point, 4 runs (160 atoms): 644 to 973 s each on 16 vCPUs (AMD EPYC, Intel Xeon)."]}